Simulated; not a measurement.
{"series": "dissociative adsorption, as the reaction changes (crystal: GaAs; face: (001)-β2(2×4); cover of the other sites: none; at the two atoms of one dimer (bare As and bare As))", "what_changes": "the reaction", "about": "These values are gathered from the members' own records, and the series may have further members that aren't given here. A pair of members is compared in the methods that have both. The methods disagree on it if two put it in opposite orders, each by more than any stated margin, and it's otherwise too close to tell if one is within that margin. Signs are counted likewise. A percentage is null where the mean size is within the margin. Agreement between methods doesn't show that they're right.", "quantities": [{"quantity": "the barrier from the lowest earlier minimum on the surface to the saddle, in eV"}, {"quantity": "the largest rise on the whole way from the reactants to the products, any desorption included, in eV"}, {"quantity": "the saddle's energy from the gas, in eV"}, {"quantity": "the adsorption energy, in eV", "methods_and_checks": ["Plane-wave PAW DFT on slabs in the DFT code, with no zero-point terms. A learned potential proposed the structures, r²SCAN+rVV10 converged them, and any other method is a single point on those. This sort of step missed our check against measurements. Against 3 measured activation energies of hydrides' and HCl's sticking on Si(001) and Ge(001), with zero-point terms added and the lowest of our mechanisms for each, r²SCAN+rVV10 was off by 0.33 eV on average (98% of their mean size), and too low in each. On the same structures the error was 0.26 eV (77%) in HSE06-D3(BJ), 0.21 eV (62%) in rev-vdW-DF2, 0.19 eV (57%) in RPBE. An apparent activation energy of sticking is only a rough measure of the saddle's energy from the gas. RPBE has no dispersion term, so can put a state that dispersion binds, as it does a large adsorbed molecule, far too high. The methods' agreement is therefore also counted without it."], "members": [{"member": "Al(CH₃)₃(g) → Al(CH₃)₂* + CH₃*", "note": "Its own record lists a doubt.", "r²SCAN+rVV10": -1.19, "HSE06-D3(BJ)": -1.35, "rev-vdW-DF2": -0.87, "RPBE": -0.07}, {"member": "AsH₂C(CH₃)₃(g) → AsHC(CH₃)₃* + H*", "note": "Its own record lists a doubt. ", "r²SCAN+rVV10": -1.15, "HSE06-D3(BJ)": -1.43, "rev-vdW-DF2": -0.93, "RPBE": -0.07, "ωB97M-V": -1.2}, {"member": "AsH₃(g) → AsH₂* + H*", "note": "Its own record lists a doubt. ", "r²SCAN+rVV10": -0.68, "HSE06-D3(BJ)": -0.87, "rev-vdW-DF2": -0.52, "RPBE": -0.05}, {"member": "CBr₄(g) → CBr₃* + Br*", "note": "Its own record lists a doubt.", "r²SCAN+rVV10": -0.78, "HSE06-D3(BJ)": -0.94, "rev-vdW-DF2": -0.67, "RPBE": 0.24, "ωB97M-V": -0.45}, {"member": "Ga(CH₃)₃(g) → Ga(CH₃)₂* + CH₃*", "note": "Its own record lists a doubt.", "r²SCAN+rVV10": -0.61, "HSE06-D3(BJ)": -0.76, "rev-vdW-DF2": -0.51, "RPBE": 0.2}, {"member": "Ga(C₂H₅)₃(g) → Ga(C₂H₅)₂* + C₂H₅*", "r²SCAN+rVV10": -1.14, "HSE06-D3(BJ)": -1.3, "rev-vdW-DF2": -0.83, "RPBE": 0.57}, {"member": "GaCl₃(g) → GaCl₂* + Cl*", "r²SCAN+rVV10": -1.65, "HSE06-D3(BJ)": -1.85, "rev-vdW-DF2": -1.41, "RPBE": -0.67, "ωB97M-V": -1.68}, {"member": "HCl(g) → Cl* + H*", "note": "Its own record lists a doubt. Its barrier is out of a deeper well, in which a bond has already changed. ", "r²SCAN+rVV10": -0.33, "HSE06-D3(BJ)": -0.37, "rev-vdW-DF2": -0.26, "RPBE": 0.04}, {"member": "H₂(g) → H* + H*", "note": "Its own record lists a doubt. ", "r²SCAN+rVV10": -0.08, "HSE06-D3(BJ)": -0.12, "rev-vdW-DF2": -0.06, "RPBE": 0.06, "ωB97M-V": -0.12}, {"member": "H₂O(g) → OH* + H*", "note": "Its own record lists a doubt. ", "r²SCAN+rVV10": -0.89, "HSE06-D3(BJ)": -0.83, "rev-vdW-DF2": -0.67, "RPBE": -0.29, "ωB97M-V": -0.86}, {"member": "H₂S(g) → SH* + H*", "note": "Its own record lists a doubt. Its barrier is out of a deeper well, in which a bond has already changed. ", "r²SCAN+rVV10": -0.78, "HSE06-D3(BJ)": -0.89, "rev-vdW-DF2": -0.66, "RPBE": -0.2}, {"member": "In(CH₃)₃(g) → In(CH₃)₂* + CH₃*", "r²SCAN+rVV10": -0.71, "HSE06-D3(BJ)": -0.86, "rev-vdW-DF2": -0.58, "RPBE": 0.21}, {"member": "PH₂C(CH₃)₃(g) → PHC(CH₃)₃* + H*", "note": "Its own record lists a doubt. ", "r²SCAN+rVV10": -1.38, "HSE06-D3(BJ)": -1.6, "rev-vdW-DF2": -1.14, "RPBE": -0.29, "ωB97M-V": -1.39}, {"member": "PH₃(g) → PH₂* + H*", "note": "Its own record lists a doubt. ", "r²SCAN+rVV10": -0.81, "HSE06-D3(BJ)": -0.93, "rev-vdW-DF2": -0.62, "RPBE": -0.15, "ωB97M-V": -0.77}, {"member": "Sb(CH₃)₃(g) → Sb(CH₃)₂* + CH₃*", "note": "Its own record lists a doubt. ", "r²SCAN+rVV10": -1.21, "HSE06-D3(BJ)": -1.54, "rev-vdW-DF2": -0.99, "RPBE": -0.21}, {"member": "SiH₄(g) → SiH₃* + H*", "note": "Its own record lists a doubt. ", "r²SCAN+rVV10": -0.35, "HSE06-D3(BJ)": -0.47, "rev-vdW-DF2": -0.28, "RPBE": 0.16, "ωB97M-V": -0.4}, {"member": "Si₂H₆(g) → SiH₃* + SiH₃*", "note": "Its own record lists a doubt. ", "r²SCAN+rVV10": -0.51, "HSE06-D3(BJ)": -0.74, "rev-vdW-DF2": -0.45, "RPBE": 0.25}, {"member": "Zn(CH₃)₂(g) → ZnCH₃* + CH₃*", "note": "Its own record lists a doubt.", "r²SCAN+rVV10": -0.49, "HSE06-D3(BJ)": -0.57, "rev-vdW-DF2": -0.36, "RPBE": 0.31, "ωB97M-V": -0.48}, {"member": "Zn(C₂H₅)₂(g) → ZnC₂H₅* + C₂H₅*", "r²SCAN+rVV10": -0.72, "HSE06-D3(BJ)": -0.83, "rev-vdW-DF2": -0.54, "RPBE": 0.48}], "agreement": {"margin": 0.03, "all methods but RPBE": {"on_each_member's_sign": {"agree": 19, "disagree": 0}, "on_each_pair's_order": {"agree": 148, "disagree": 8, "too_close_to_tell": 15}}, "all methods": {"on_each_member's_sign": {"agree": 9, "disagree": 10}, "on_each_pair's_order": {"agree": 97, "disagree": 55, "too_close_to_tell": 19}}, "HSE06-D3(BJ) against r²SCAN+rVV10": {"on_each_member's_sign": {"agree": 19, "disagree": 0}, "on_each_pair's_order": {"agree": 151, "disagree": 6, "too_close_to_tell": 14}, "mean_difference": -0.147, "mean_absolute_difference_as_percent_of_the_mean_size": 18.8, "mean_absolute_difference_in_changes_between_members_as_percent_of_their_mean_size": 22.0}, "rev-vdW-DF2 against r²SCAN+rVV10": {"on_each_member's_sign": {"agree": 19, "disagree": 0}, "on_each_pair's_order": {"agree": 156, "disagree": 1, "too_close_to_tell": 14}, "mean_difference": 0.164, "mean_absolute_difference_as_percent_of_the_mean_size": 20.1, "mean_absolute_difference_in_changes_between_members_as_percent_of_their_mean_size": 21.6}, "ωB97M-V against r²SCAN+rVV10": {"on_each_member's_sign": {"agree": 9, "disagree": 0}, "on_each_pair's_order": {"agree": 34, "disagree": 0, "too_close_to_tell": 2}, "mean_difference": 0.0256, "mean_absolute_difference_as_percent_of_the_mean_size": 7.8, "mean_absolute_difference_in_changes_between_members_as_percent_of_their_mean_size": 18.2}, "RPBE against r²SCAN+rVV10": {"on_each_member's_sign": {"agree": 9, "disagree": 10}, "on_each_pair's_order": {"agree": 108, "disagree": 45, "too_close_to_tell": 18}, "mean_difference": 0.841, "mean_absolute_difference_as_percent_of_the_mean_size": 103.4, "mean_absolute_difference_in_changes_between_members_as_percent_of_their_mean_size": 86.3}}}, {"quantity": "the reaction energy, in eV", "methods_and_checks": ["Plane-wave PAW DFT on slabs in the DFT code, with no zero-point terms. A learned potential proposed the structures, r²SCAN+rVV10 converged them, and any other method is a single point on those. This sort of step missed our check against measurements. Against 3 measured activation energies of hydrides' and HCl's sticking on Si(001) and Ge(001), with zero-point terms added and the lowest of our mechanisms for each, r²SCAN+rVV10 was off by 0.33 eV on average (98% of their mean size), and too low in each. On the same structures the error was 0.26 eV (77%) in HSE06-D3(BJ), 0.21 eV (62%) in rev-vdW-DF2, 0.19 eV (57%) in RPBE. An apparent activation energy of sticking is only a rough measure of the saddle's energy from the gas. RPBE has no dispersion term, so can put a state that dispersion binds, as it does a large adsorbed molecule, far too high. The methods' agreement is therefore also counted without it."], "members": [{"member": "Al(CH₃)₃(g) → Al(CH₃)₂* + CH₃*", "note": "Its own record lists a doubt.", "r²SCAN+rVV10": -1.31, "HSE06-D3(BJ)": -1.55, "rev-vdW-DF2": -1.03, "RPBE": -0.26}, {"member": "AsH₂C(CH₃)₃(g) → AsHC(CH₃)₃* + H*", "note": "Its own record lists a doubt. ", "r²SCAN+rVV10": -0.8, "HSE06-D3(BJ)": -1.07, "rev-vdW-DF2": -0.63, "RPBE": 0.25, "ωB97M-V": -0.91}, {"member": "AsH₃(g) → AsH₂* + H*", "note": "Its own record lists a doubt. ", "r²SCAN+rVV10": -0.55, "HSE06-D3(BJ)": -0.76, "rev-vdW-DF2": -0.4, "RPBE": 0.18}, {"member": "CBr₄(g) → CBr₃* + Br*", "note": "Its own record lists a doubt.", "r²SCAN+rVV10": -1.18, "HSE06-D3(BJ)": -1.47, "rev-vdW-DF2": -1.04, "RPBE": 0.15, "ωB97M-V": -1.02}, {"member": "Ga(CH₃)₃(g) → Ga(CH₃)₂* + CH₃*", "note": "Its own record lists a doubt.", "r²SCAN+rVV10": -1.27, "HSE06-D3(BJ)": -1.46, "rev-vdW-DF2": -1.0, "RPBE": -0.17}, {"member": "Ga(C₂H₅)₃(g) → Ga(C₂H₅)₂* + C₂H₅*", "r²SCAN+rVV10": -1.69, "HSE06-D3(BJ)": -1.93, "rev-vdW-DF2": -1.37, "RPBE": -0.06}, {"member": "GaCl₃(g) → GaCl₂* + Cl*", "r²SCAN+rVV10": -0.82, "HSE06-D3(BJ)": -1.07, "rev-vdW-DF2": -0.7, "RPBE": 0.24, "ωB97M-V": -0.87}, {"member": "HCl(g) → Cl* + H*", "note": "Its own record lists a doubt. Its barrier is out of a deeper well, in which a bond has already changed. ", "r²SCAN+rVV10": -0.33, "HSE06-D3(BJ)": -0.37, "rev-vdW-DF2": -0.25, "RPBE": 0.23}, {"member": "H₂(g) → H* + H*", "note": "Its own record lists a doubt. ", "r²SCAN+rVV10": -0.22, "HSE06-D3(BJ)": -0.29, "rev-vdW-DF2": -0.05, "RPBE": 0.12, "ωB97M-V": -0.42}, {"member": "H₂O(g) → OH* + H*", "note": "Its own record lists a doubt. ", "r²SCAN+rVV10": 0.28, "HSE06-D3(BJ)": 0.38, "rev-vdW-DF2": 0.38, "RPBE": 0.81, "ωB97M-V": 0.17}, {"member": "H₂S(g) → SH* + H*", "note": "Its own record lists a doubt. Its barrier is out of a deeper well, in which a bond has already changed. ", "r²SCAN+rVV10": -0.33, "HSE06-D3(BJ)": -0.43, "rev-vdW-DF2": -0.23, "RPBE": 0.32}, {"member": "In(CH₃)₃(g) → In(CH₃)₂* + CH₃*", "r²SCAN+rVV10": -1.55, "HSE06-D3(BJ)": -1.75, "rev-vdW-DF2": -1.24, "RPBE": -0.37}, {"member": "PH₂C(CH₃)₃(g) → PHC(CH₃)₃* + H*", "note": "Its own record lists a doubt. ", "r²SCAN+rVV10": -0.64, "HSE06-D3(BJ)": -0.86, "rev-vdW-DF2": -0.47, "RPBE": 0.41, "ωB97M-V": -0.74}, {"member": "PH₃(g) → PH₂* + H*", "note": "Its own record lists a doubt. ", "r²SCAN+rVV10": -0.42, "HSE06-D3(BJ)": -0.6, "rev-vdW-DF2": -0.28, "RPBE": 0.3, "ωB97M-V": -0.5}, {"member": "Sb(CH₃)₃(g) → Sb(CH₃)₂* + CH₃*", "note": "Its own record lists a doubt. ", "r²SCAN+rVV10": -0.52, "HSE06-D3(BJ)": -0.81, "rev-vdW-DF2": -0.36, "RPBE": 0.58}, {"member": "SiH₄(g) → SiH₃* + H*", "note": "Its own record lists a doubt. ", "r²SCAN+rVV10": -0.45, "HSE06-D3(BJ)": -0.62, "rev-vdW-DF2": -0.26, "RPBE": 0.27, "ωB97M-V": -0.61}, {"member": "Si₂H₆(g) → SiH₃* + SiH₃*", "note": "Its own record lists a doubt. ", "r²SCAN+rVV10": -0.46, "HSE06-D3(BJ)": -0.74, "rev-vdW-DF2": -0.26, "RPBE": 0.55}, {"member": "Zn(CH₃)₂(g) → ZnCH₃* + CH₃*", "note": "Its own record lists a doubt.", "r²SCAN+rVV10": -1.07, "HSE06-D3(BJ)": -1.22, "rev-vdW-DF2": -0.74, "RPBE": -0.02, "ωB97M-V": -1.1}, {"member": "Zn(C₂H₅)₂(g) → ZnC₂H₅* + C₂H₅*", "r²SCAN+rVV10": -1.45, "HSE06-D3(BJ)": -1.63, "rev-vdW-DF2": -1.08, "RPBE": -0.09}], "agreement": {"margin": 0.03, "all methods but RPBE": {"on_each_member's_sign": {"agree": 19, "disagree": 0}, "on_each_pair's_order": {"agree": 155, "disagree": 4, "too_close_to_tell": 12}}, "all methods": {"on_each_member's_sign": {"agree": 6, "disagree": 12, "too_close_to_tell": 1}, "on_each_pair's_order": {"agree": 120, "disagree": 37, "too_close_to_tell": 14}}, "HSE06-D3(BJ) against r²SCAN+rVV10": {"on_each_member's_sign": {"agree": 19, "disagree": 0}, "on_each_pair's_order": {"agree": 164, "disagree": 0, "too_close_to_tell": 7}, "mean_difference": -0.183, "mean_absolute_difference_as_percent_of_the_mean_size": 23.9, "mean_absolute_difference_in_changes_between_members_as_percent_of_their_mean_size": 17.4}, "rev-vdW-DF2 against r²SCAN+rVV10": {"on_each_member's_sign": {"agree": 19, "disagree": 0}, "on_each_pair's_order": {"agree": 157, "disagree": 1, "too_close_to_tell": 13}, "mean_difference": 0.198, "mean_absolute_difference_as_percent_of_the_mean_size": 24.6, "mean_absolute_difference_in_changes_between_members_as_percent_of_their_mean_size": 16.5}, "ωB97M-V against r²SCAN+rVV10": {"on_each_member's_sign": {"agree": 9, "disagree": 0}, "on_each_pair's_order": {"agree": 33, "disagree": 1, "too_close_to_tell": 2}, "mean_difference": -0.0756, "mean_absolute_difference_as_percent_of_the_mean_size": 17.0, "mean_absolute_difference_in_changes_between_members_as_percent_of_their_mean_size": 20.8}, "RPBE against r²SCAN+rVV10": {"on_each_member's_sign": {"agree": 6, "disagree": 12, "too_close_to_tell": 1}, "on_each_pair's_order": {"agree": 125, "disagree": 32, "too_close_to_tell": 14}, "mean_difference": 0.959, "mean_absolute_difference_as_percent_of_the_mean_size": 118.8, "mean_absolute_difference_in_changes_between_members_as_percent_of_their_mean_size": 60.3}}}]}